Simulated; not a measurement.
{"pair": "K–Cd", "atomic_numbers": [19, 48], "series": ["Short-range repulsion between K and another atom", "Short-range repulsion between Cd and another atom"], "about": "The energy of two neutral atoms as they're pushed together, over that of the separate atoms in the same method. It sets how an ion scatters and slows in plasma etching, sputtering and implantation. Each value is that of the lowest electronic state found with the nuclei at rest. A real collision can be too fast to stay in that state, and can eject electrons, and in a solid the neighbours change the last few eV.", "method": "All-electron calculations in PySCF, spin-unrestricted, with scalar relativity (spin-free X2C), Gaussian nuclei, density fitting and no spin–orbit coupling. The basis is Dyall's uncontracted all-electron triple-zeta one, to which we added even-tempered diffuse functions, and d and f functions in its gaps. It has no counterpoise correction. Of the functionals, r²SCAN is the main one, and only ωB97M-V has a term for dispersion.", "search": "At each distance r²SCAN searched the spins and the numbers of filled σ, π, δ and φ orbitals, in the like double-zeta basis, with real orbitals and the symmetry C2v. It moved one electron at a time, tried the neighbouring distances' configurations and orbitals, and tried opposite spins on the two atoms. The other methods ranked up to twelve of its configurations within 2 eV of its lowest, in that basis. Its own lowest few and each of theirs were then run in the triple-zeta basis, where each method gives its lowest. They all start from r²SCAN's orbitals, so they can miss a state that it puts higher or lacks, as where Hartree–Fock would part the two spins further, or slide into another of the same symmetry. No solution's stability was tested, so one may be a saddle point, and too high. For each free atom, up to eight within 2 eV were run in every method. A d-block atom was also run from every high-spin filling of its s and d orbitals, and of their hybrids. Under about 100 eV, Hartree–Fock then made a like search of its own for the pair, and gives the lower of its two results. MP2 and CCSD(T) weren't run on that search's states.", "correlated_methods": "CCSD(T) is unrestricted MP2 in the triple-zeta basis, plus the difference between CCSD(T) and MP2 in the double-zeta one, without its highest empty orbitals. For the pair it's the lowest over the configurations that are lowest in r²SCAN, ωB97M-V or MP2. A run with an amplitude over 0.6 has broken down, and isn't counted, for the pair or for an atom. CCSD(T) also needs the same Hartree–Fock determinant in both bases. So under 100 eV it isn't given where a jump in the difference between their MP2 correlation energies suggests otherwise, as at about 0.2% of points. MP2 and CCSD(T) correlate the outer 29 of the 67 electrons, and are given only at distances where a gap still lies between those and the rest. In MP2 tests of four heavy pairs that freeze shallow shells, that raised the repulsion by up to 4% at 20 to 110 eV, and by up to 16% at a few eV.", "formulas": "ZBL, Kr–C and Molière aren't calculations of this pair. They're the general screened Coulomb formulas that simulators of sputtering and implantation use, with the last two on Firsov's screening length, as in SDTrimSP's manual (Mutzke et al., report IPP 2019-02).", "numerical_checks": "A sample of 89 pairs was searched again, about twice as widely. Atoms with open d shells are the hardest to search, and there is one such atom in 39 of those pairs, and two in 14. Of the sample's 1845 distances, the second search was over 0.05 eV lower at 5 (at worst by 0.08 eV, for Mg–La at 2.2 Å, or 4% of its energy of 2.11 eV), and the first at 4 (at worst by 0.12 eV, for Br–Zr at 2 Å, or 7.1% of its energy of -1.67 eV). At 24 test geometries of 12 pairs, a much finer grid, exact integrals on the same density, and dropping fewer nearly dependent functions each moved r²SCAN's repulsion by at most 0.004 eV, and at most 0.7%.", "lab_check": "This sort of pair hasn't been checked against measurements, which we have only for pairs of noble gases. Pairs of noble gases missed our check against 26 curves of 14 pairs, which were fitted to the scattering of fast beams between 1954 and 1974, and mostly come from one review (Leonas, Sov. Phys. Usp. 15, 266 (1973)). At the middles of those curves, from 0.4 to 78 eV, r²SCAN's closest approach is off by a mean 5.4% (the mark was 5%, the signed mean is +3.7% and the worst 13%), CCSD(T)'s by 5.4% and the ZBL formula's by 9.7%. In its changes between pairs, of a mean 0.61 Å, r²SCAN is off by 21% (the mark was a third), with the right sign in 219 of the 222 over 0.1 Å.", "free_atoms_in_r²SCAN": {"K": {"spin": 1, "highest_filled_level_eV": -2.59}, "Cd": {"spin": 0, "highest_filled_level_eV": -5.84}}, "energies_eV": [{"distance_Å": 0.25, "r²SCAN": 9512.0, "LDA": 9489.6, "PBE0": 9507.7, "ωB97M-V": 9513.1, "Hartree–Fock": 9524.8, "ZBL": 9561.3, "Kr–C": 9359.8, "Molière": 9367.7}, {"distance_Å": 0.3, "r²SCAN": 6351.7, "LDA": 6331.6, "PBE0": 6348.7, "ωB97M-V": 6353.2, "Hartree–Fock": 6367.8, "MP2": 6361.5, "CCSD(T)": 6362.4, "ZBL": 6201.8, "Kr–C": 6108.8, "Molière": 6331.7}, {"distance_Å": 0.35, "r²SCAN": 4297.5, "LDA": 4281.7, "PBE0": 4295.3, "ωB97M-V": 4298.7, "Hartree–Fock": 4308.9, "MP2": 4302.9, "CCSD(T)": 4304.3, "ZBL": 4198.8, "Kr–C": 4152.0, "Molière": 4478.7}, {"distance_Å": 0.4, "r²SCAN": 3010.8, "LDA": 2997.8, "PBE0": 3009.3, "ωB97M-V": 3012.0, "Hartree–Fock": 3021.4, "MP2": 3014.9, "CCSD(T)": 3016.2, "ZBL": 2939.4, "Kr–C": 2910.7, "Molière": 3271.0}, {"distance_Å": 0.45, "r²SCAN": 2181.3, "LDA": 2169.7, "PBE0": 2180.1, "ωB97M-V": 2182.6, "Hartree–Fock": 2190.0, "MP2": 2185.1, "CCSD(T)": 2186.1, "ZBL": 2113.9, "Kr–C": 2091.8, "Molière": 2444.7}, {"distance_Å": 0.5, "r²SCAN": 1622.4, "LDA": 1612.4, "PBE0": 1621.4, "ωB97M-V": 1623.8, "Hartree–Fock": 1630.8, "MP2": 1626.4, "CCSD(T)": 1627.2, "ZBL": 1554.1, "Kr–C": 1534.6, "Molière": 1858.6}, {"distance_Å": 0.6, "r²SCAN": 953.4, "LDA": 945.6, "PBE0": 952.6, "ωB97M-V": 954.3, "Hartree–Fock": 959.8, "MP2": 955.7, "CCSD(T)": 956.4, "ZBL": 884.6, "Kr–C": 868.1, "Molière": 1113.6}, {"distance_Å": 0.7, "r²SCAN": 558.3, "LDA": 552.4, "PBE0": 557.6, "ωB97M-V": 559.0, "Hartree–Fock": 563.2, "MP2": 559.5, "CCSD(T)": 560.2, "ZBL": 530.5, "Kr–C": 517.2, "Molière": 689.6}, {"distance_Å": 0.8, "r²SCAN": 334.4, "LDA": 330.0, "PBE0": 334.0, "ωB97M-V": 335.0, "Hartree–Fock": 338.4, "MP2": 335.1, "CCSD(T)": 335.8, "ZBL": 330.7, "Kr–C": 320.4, "Molière": 436.7}, {"distance_Å": 0.9, "r²SCAN": 209.7, "LDA": 206.4, "PBE0": 209.7, "ωB97M-V": 210.4, "Hartree–Fock": 213.5, "MP2": 210.3, "CCSD(T)": 211.0, "ZBL": 212.5, "Kr–C": 204.4, "Molière": 281.1}, {"distance_Å": 1.0, "r²SCAN": 137.3, "LDA": 134.6, "PBE0": 137.3, "ωB97M-V": 138.0, "Hartree–Fock": 141.0, "MP2": 137.8, "CCSD(T)": 138.5, "ZBL": 139.9, "Kr–C": 133.3, "Molière": 183.3}, {"distance_Å": 1.1, "r²SCAN": 92.56, "LDA": 90.27, "PBE0": 92.71, "ωB97M-V": 93.24, "Hartree–Fock": 96.18, "MP2": 93.05, "CCSD(T)": 93.73, "ZBL": 94.04, "Kr–C": 88.48, "Molière": 120.7}, {"distance_Å": 1.2, "r²SCAN": 63.47, "LDA": 61.5, "PBE0": 63.67, "ωB97M-V": 64.13, "Hartree–Fock": 66.92, "MP2": 63.93, "CCSD(T)": 64.58, "ZBL": 64.4, "Kr–C": 59.51, "Molière": 80.18}, {"distance_Å": 1.3, "r²SCAN": 43.93, "LDA": 42.25, "PBE0": 44.18, "ωB97M-V": 44.56, "Hartree–Fock": 47.14, "MP2": 44.38, "CCSD(T)": 44.95, "ZBL": 44.84, "Kr–C": 40.44, "Molière": 53.62}, {"distance_Å": 1.4, "r²SCAN": 30.66, "LDA": 29.24, "PBE0": 30.95, "ωB97M-V": 31.25, "Hartree–Fock": 33.54, "MP2": 31.11, "CCSD(T)": 31.59, "ZBL": 31.71, "Kr–C": 27.72, "Molière": 36.08}, {"distance_Å": 1.5, "r²SCAN": 21.63, "LDA": 20.44, "PBE0": 21.93, "ωB97M-V": 22.15, "Hartree–Fock": 24.14, "MP2": 22.09, "CCSD(T)": 22.46, "ZBL": 22.73, "Kr–C": 19.12, "Molière": 24.4}, {"distance_Å": 1.6, "r²SCAN": 15.46, "LDA": 14.47, "PBE0": 15.77, "ωB97M-V": 15.92, "Hartree–Fock": 17.62, "MP2": 15.92, "CCSD(T)": 16.19, "ZBL": 16.51, "Kr–C": 13.27, "Molière": 16.57}, {"distance_Å": 1.8, "r²SCAN": 8.263, "LDA": 7.583, "PBE0": 8.553, "ωB97M-V": 8.605, "Hartree–Fock": 9.864, "MP2": 8.697, "CCSD(T)": 8.833, "ZBL": 9.016, "Kr–C": 6.473, "Molière": 7.734}, {"distance_Å": 2.0, "r²SCAN": 4.657, "LDA": 4.197, "PBE0": 4.921, "ωB97M-V": 4.917, "Hartree–Fock": 5.901, "MP2": 4.964, "CCSD(T)": 5.099, "ZBL": 5.12, "Kr–C": 3.202, "Molière": 3.654}, {"distance_Å": 2.2, "r²SCAN": 2.73, "LDA": 2.325, "PBE0": 2.937, "ωB97M-V": 2.927, "Hartree–Fock": 3.664, "MP2": 2.86, "CCSD(T)": 2.969, "ZBL": 3.001, "Kr–C": 1.601, "Molière": 1.744}, {"distance_Å": 2.4, "r²SCAN": 1.588, "LDA": 1.207, "PBE0": 1.697, "ωB97M-V": 1.739, "Hartree–Fock": 2.312, "MP2": 1.637, "CCSD(T)": 1.725, "ZBL": 1.803, "Kr–C": 0.808, "Molière": 0.839}, {"distance_Å": 2.6, "r²SCAN": 0.851, "LDA": 0.545, "PBE0": 0.94, "ωB97M-V": 0.976, "Hartree–Fock": 1.465, "MP2": 0.912, "CCSD(T)": 0.976, "ZBL": 1.105, "Kr–C": 0.41, "Molière": 0.407}, {"distance_Å": 2.8, "r²SCAN": 0.403, "LDA": 0.157, "PBE0": 0.476, "ωB97M-V": 0.51, "Hartree–Fock": 0.924, "MP2": 0.485, "CCSD(T)": 0.524, "ZBL": 0.687, "Kr–C": 0.21, "Molière": 0.198}, {"distance_Å": 3.0, "r²SCAN": 0.134, "LDA": -0.06, "PBE0": 0.199, "ωB97M-V": 0.232, "Hartree–Fock": 0.578, "MP2": 0.239, "CCSD(T)": 0.256, "ZBL": 0.433, "Kr–C": 0.108, "Molière": 0.097}, {"distance_Å": 3.25, "r²SCAN": -0.046, "LDA": -0.189, "PBE0": 0.011, "ωB97M-V": 0.046, "Hartree–Fock": 0.32, "MP2": 0.08, "CCSD(T)": 0.077, "ZBL": 0.245, "Kr–C": 0.047, "Molière": 0.04}, {"distance_Å": 3.5, "r²SCAN": -0.126, "LDA": -0.231, "PBE0": -0.073, "ωB97M-V": -0.035, "Hartree–Fock": 0.178, "MP2": 0.008, "CCSD(T)": -0.005, "ZBL": 0.141, "Kr–C": 0.021, "Molière": 0.017}], "closest_approach": {"about": "The turning point of a head-on collision with that energy in the centre-of-mass frame, by interpolating each method's energies.", "values": [{"energy_eV": 1, "distance_Å": {"r²SCAN": 2.551, "LDA": 2.452, "PBE0": 2.58, "ωB97M-V": 2.592, "Hartree–Fock": 2.766, "MP2": 2.569, "CCSD(T)": 2.592, "ZBL": 2.642, "Kr–C": 2.337, "Molière": 2.352}, "formulas'_errors_in_%_of_r²SCAN's_distance": {"ZBL": 3.5, "Kr–C": -8.4, "Molière": -7.8}, "of_the_methods_but_Hartree–Fock": {"spread_in_%_of_r²SCAN's_distance": 5.5, "against_ZBL": "all stop the atoms closer together"}}, {"energy_eV": 3, "distance_Å": {"r²SCAN": 2.165, "LDA": 2.115, "PBE0": 2.192, "ωB97M-V": 2.191, "Hartree–Fock": 2.286, "MP2": 2.183, "CCSD(T)": 2.196, "ZBL": 2.2, "Kr–C": 2.019, "Molière": 2.053}, "formulas'_errors_in_%_of_r²SCAN's_distance": {"ZBL": 1.6, "Kr–C": -6.7, "Molière": -5.1}, "of_the_methods_but_Hartree–Fock": {"spread_in_%_of_r²SCAN's_distance": 3.8, "against_ZBL": "all stop the atoms closer together"}}, {"energy_eV": 10, "distance_Å": {"r²SCAN": 1.737, "LDA": 1.712, "PBE0": 1.747, "ωB97M-V": 1.749, "Hartree–Fock": 1.795, "MP2": 1.752, "CCSD(T)": 1.757, "ZBL": 1.765, "Kr–C": 1.678, "Molière": 1.732}, "formulas'_errors_in_%_of_r²SCAN's_distance": {"ZBL": 1.6, "Kr–C": -3.4, "Molière": -0.3}, "of_the_methods_but_Hartree–Fock": {"spread_in_%_of_r²SCAN's_distance": 2.6, "against_ZBL": "all stop the atoms closer together"}}, {"energy_eV": 30, "distance_Å": {"r²SCAN": 1.406, "LDA": 1.393, "PBE0": 1.409, "ωB97M-V": 1.412, "Hartree–Fock": 1.434, "MP2": 1.41, "CCSD(T)": 1.415, "ZBL": 1.416, "Kr–C": 1.379, "Molière": 1.447}, "formulas'_errors_in_%_of_r²SCAN's_distance": {"ZBL": 0.7, "Kr–C": -1.9, "Molière": 2.9}, "of_the_methods_but_Hartree–Fock": {"spread_in_%_of_r²SCAN's_distance": 1.6, "against_ZBL": "all stop the atoms closer together"}}, {"energy_eV": 100, "distance_Å": {"r²SCAN": 1.08, "LDA": 1.074, "PBE0": 1.08, "ωB97M-V": 1.082, "Hartree–Fock": 1.09, "MP2": 1.081, "CCSD(T)": 1.083, "ZBL": 1.084, "Kr–C": 1.07, "Molière": 1.146}, "formulas'_errors_in_%_of_r²SCAN's_distance": {"ZBL": 0.4, "Kr–C": -0.9, "Molière": 6.1}, "of_the_methods_but_Hartree–Fock": {"spread_in_%_of_r²SCAN's_distance": 0.8, "against_ZBL": "all stop the atoms closer together"}}, {"energy_eV": 300, "distance_Å": {"r²SCAN": 0.822, "LDA": 0.82, "PBE0": 0.822, "ωB97M-V": 0.823, "Hartree–Fock": 0.825, "MP2": 0.823, "CCSD(T)": 0.823, "ZBL": 0.822, "Kr–C": 0.814, "Molière": 0.885}, "formulas'_errors_in_%_of_r²SCAN's_distance": {"ZBL": -0.1, "Kr–C": -1.0, "Molière": 7.6}, "of_the_methods_but_Hartree–Fock": {"spread_in_%_of_r²SCAN's_distance": 0.5, "against_ZBL": "they disagree on the sign"}}, {"energy_eV": 1000, "distance_Å": {"r²SCAN": 0.591, "LDA": 0.589, "PBE0": 0.591, "ωB97M-V": 0.591, "Hartree–Fock": 0.592, "MP2": 0.591, "CCSD(T)": 0.592, "ZBL": 0.577, "Kr–C": 0.574, "Molière": 0.622}, "formulas'_errors_in_%_of_r²SCAN's_distance": {"ZBL": -2.3, "Kr–C": -2.8, "Molière": 5.2}, "of_the_methods_but_Hartree–Fock": {"spread_in_%_of_r²SCAN's_distance": 0.4, "against_ZBL": "all stop the atoms farther apart"}}, {"energy_eV": 3000, "distance_Å": {"r²SCAN": 0.4005, "LDA": 0.3999, "PBE0": 0.4005, "ωB97M-V": 0.4006, "Hartree–Fock": 0.4011, "MP2": 0.4007, "CCSD(T)": 0.4008, "ZBL": 0.397, "Kr–C": 0.3956, "Molière": 0.4145}, "formulas'_errors_in_%_of_r²SCAN's_distance": {"ZBL": -0.9, "Kr–C": -1.2, "Molière": 3.5}, "of_the_methods_but_Hartree–Fock": {"spread_in_%_of_r²SCAN's_distance": 0.2, "against_ZBL": "all stop the atoms farther apart"}}]}, "momentum_transfer_cross_section": {"about": "The classical scattering integral of 1 − cos θ over the impact area, at that energy in the centre-of-mass frame, by our own quadrature. A calculated curve counts only where it's positive, so the pair's attraction is left out. The nuclear stopping is the energy that the moving atom loses to one at rest, integrated over the impact area, and so is that area times half its loss in a head-on collision. It's for the elements' mean masses, and leaves out electronic stopping.", "values": [{"energy_eV": 100, "area_Å²": {"r²SCAN": 4.32, "LDA": 4.26, "PBE0": 4.32, "ωB97M-V": 4.34, "Hartree–Fock": 4.42, "MP2": 4.33, "CCSD(T)": 4.35, "ZBL": 4.35, "Kr–C": 4.21, "Molière": 4.77}, "formulas'_errors_in_%_of_r²SCAN's_area": {"ZBL": 0.6, "Kr–C": -2.4, "Molière": 10.3}, "nuclear_stopping": {"K on Cd": {"energy_in_the_laboratory_eV": 135, "eV_Å²": {"r²SCAN": 223.0, "ZBL": 224.0}}, "Cd on K": {"energy_in_the_laboratory_eV": 388, "eV_Å²": {"r²SCAN": 641.0, "ZBL": 645.0}}}}, {"energy_eV": 300, "area_Å²": {"r²SCAN": 2.56, "LDA": 2.54, "PBE0": 2.55, "ωB97M-V": 2.56, "Hartree–Fock": 2.58, "MP2": 2.56, "CCSD(T)": 2.56, "ZBL": 2.57, "Kr–C": 2.52, "Molière": 2.95}, "formulas'_errors_in_%_of_r²SCAN's_area": {"ZBL": 0.5, "Kr–C": -1.3, "Molière": 15.5}, "nuclear_stopping": {"K on Cd": {"energy_in_the_laboratory_eV": 404, "eV_Å²": {"r²SCAN": 396.0, "ZBL": 398.0}}, "Cd on K": {"energy_in_the_laboratory_eV": 1163, "eV_Å²": {"r²SCAN": 1140.0, "ZBL": 1140.0}}}}, {"energy_eV": 1000, "area_Å²": {"r²SCAN": 1.37, "LDA": 1.36, "PBE0": 1.36, "ωB97M-V": 1.37, "Hartree–Fock": 1.37, "MP2": 1.37, "CCSD(T)": 1.37, "ZBL": 1.32, "Kr–C": 1.31, "Molière": 1.55}, "formulas'_errors_in_%_of_r²SCAN's_area": {"ZBL": -3.1, "Kr–C": -4.3, "Molière": 13.5}, "nuclear_stopping": {"K on Cd": {"energy_in_the_laboratory_eV": 1348, "eV_Å²": {"r²SCAN": 705.0, "ZBL": 683.0}}, "Cd on K": {"energy_in_the_laboratory_eV": 3875, "eV_Å²": {"r²SCAN": 2030.0, "ZBL": 1960.0}}}}, {"energy_eV": 3000, "area_Å²": {"r²SCAN": 0.676, "LDA": 0.673, "PBE0": 0.675, "ωB97M-V": 0.676, "Hartree–Fock": 0.677, "MP2": 0.676, "CCSD(T)": 0.677, "ZBL": 0.656, "Kr–C": 0.651, "Molière": 0.743}, "formulas'_errors_in_%_of_r²SCAN's_area": {"ZBL": -2.9, "Kr–C": -3.7, "Molière": 9.9}, "nuclear_stopping": {"K on Cd": {"energy_in_the_laboratory_eV": 4043, "eV_Å²": {"r²SCAN": 1050.0, "ZBL": 1020.0}}, "Cd on K": {"energy_in_the_laboratory_eV": 11625, "eV_Å²": {"r²SCAN": 3010.0, "ZBL": 2920.0}}}}]}, "electronic_states": {"about": "In r²SCAN. The screening is the energy as a share of the bare nuclei's repulsion. The spin is the excess of electrons with one spin over those with the other, or 2S. Where S² is well over S(S + 1), the determinant mixes several spin states, and its spin needn't be the true ground state's. Other methods' spins are given where their lowest configuration's differs. A dipole is positive if the second atom's end is. The next configuration's energy is over the lowest's, and is given only where one that was run lies within 1 eV. It has to differ in its numbers of σ, π, δ or φ electrons, or of doubly filled orbitals.", "values": [{"distance_Å": 0.25, "screening": 0.181, "electrons": "27 σ, 28 π, 12 δ", "spin": 1, "S²": 0.76, "highest_filled_level_eV": -3.48, "dipole_D": 1.35, "starts_tried": 6}, {"distance_Å": 0.3, "screening": 0.145, "electrons": "27 σ, 28 π, 12 δ", "spin": 1, "S²": 0.76, "highest_filled_level_eV": -3.54, "dipole_D": 0.72, "starts_tried": 6}, {"distance_Å": 0.35, "screening": 0.115, "electrons": "27 σ, 28 π, 12 δ", "spin": 1, "S²": 0.75, "highest_filled_level_eV": -5.09, "dipole_D": -2.36, "next_configuration_eV": 0.24, "starts_tried": 8}, {"distance_Å": 0.4, "screening": 0.0917, "electrons": "28 σ, 28 π, 11 δ", "spin": 1, "S²": 0.75, "highest_filled_level_eV": -3.07, "dipole_D": -4.25, "starts_tried": 16}, {"distance_Å": 0.45, "screening": 0.0747, "electrons": "28 σ, 28 π, 11 δ", "spin": 1, "S²": 0.75, "highest_filled_level_eV": -1.0, "dipole_D": -3.96, "spin_in_other_methods": {"PBE0": 3, "ωB97M-V": 3, "Hartree–Fock": 3, "CCSD(T)": 3}, "next_configuration_eV": 0.03, "starts_tried": 24}, {"distance_Å": 0.5, "screening": 0.0618, "electrons": "28 σ, 29 π, 10 δ", "spin": 3, "S²": 3.76, "highest_filled_level_eV": -2.35, "dipole_D": -3.18, "starts_tried": 25}, {"distance_Å": 0.6, "screening": 0.0436, "electrons": "30 σ, 29 π, 8 δ", "spin": 1, "S²": 1.15, "highest_filled_level_eV": -3.18, "dipole_D": -3.8, "spin_in_other_methods": {"Hartree–Fock": 3}, "next_configuration_eV": 0.2, "starts_tried": 21}, {"distance_Å": 0.7, "screening": 0.0298, "electrons": "30 σ, 29 π, 8 δ", "spin": 1, "S²": 0.76, "highest_filled_level_eV": -2.68, "dipole_D": -1.65, "starts_tried": 13}, {"distance_Å": 0.8, "screening": 0.0204, "electrons": "30 σ, 29 π, 8 δ", "spin": 1, "S²": 0.76, "highest_filled_level_eV": -2.69, "dipole_D": -1.68, "starts_tried": 11}, {"distance_Å": 0.9, "screening": 0.0144, "electrons": "30 σ, 29 π, 8 δ", "spin": 1, "S²": 0.76, "highest_filled_level_eV": -2.77, "dipole_D": -2.41, "starts_tried": 11}, {"distance_Å": 1.0, "screening": 0.0105, "electrons": "30 σ, 29 π, 8 δ", "spin": 1, "S²": 0.76, "highest_filled_level_eV": -2.83, "dipole_D": -3.37, "starts_tried": 12}, {"distance_Å": 1.1, "screening": 0.00775, "electrons": "30 σ, 29 π, 8 δ", "spin": 1, "S²": 0.76, "highest_filled_level_eV": -2.84, "dipole_D": -4.33, "starts_tried": 13}, {"distance_Å": 1.2, "screening": 0.0058, "electrons": "30 σ, 29 π, 8 δ", "spin": 1, "S²": 0.76, "highest_filled_level_eV": -2.79, "dipole_D": -5.15, "starts_tried": 13}, {"distance_Å": 1.3, "screening": 0.00435, "electrons": "30 σ, 29 π, 8 δ", "spin": 1, "S²": 0.76, "highest_filled_level_eV": -2.72, "dipole_D": -5.77, "starts_tried": 14}, {"distance_Å": 1.4, "screening": 0.00327, "electrons": "30 σ, 29 π, 8 δ", "spin": 1, "S²": 0.76, "highest_filled_level_eV": -2.63, "dipole_D": -6.2, "next_configuration_eV": 0.87, "starts_tried": 14}, {"distance_Å": 1.5, "screening": 0.00247, "electrons": "30 σ, 29 π, 8 δ", "spin": 1, "S²": 0.76, "highest_filled_level_eV": -2.53, "dipole_D": -6.48, "next_configuration_eV": 0.71, "starts_tried": 14}, {"distance_Å": 1.6, "screening": 0.00188, "electrons": "30 σ, 29 π, 8 δ", "spin": 1, "S²": 0.76, "highest_filled_level_eV": -2.44, "dipole_D": -6.65, "next_configuration_eV": 0.57, "starts_tried": 14}, {"distance_Å": 1.8, "screening": 0.00113, "electrons": "30 σ, 29 π, 8 δ", "spin": 1, "S²": 0.76, "highest_filled_level_eV": -2.27, "dipole_D": -6.81, "next_configuration_eV": 0.37, "starts_tried": 13}, {"distance_Å": 2.0, "screening": 0.000709, "electrons": "30 σ, 29 π, 8 δ", "spin": 1, "S²": 0.76, "highest_filled_level_eV": -2.13, "dipole_D": -6.84, "next_configuration_eV": 0.21, "starts_tried": 12}, {"distance_Å": 2.2, "screening": 0.000457, "electrons": "30 σ, 29 π, 8 δ", "spin": 1, "S²": 0.76, "highest_filled_level_eV": -2.02, "dipole_D": -6.85, "next_configuration_eV": 0.07, "starts_tried": 12}, {"distance_Å": 2.4, "screening": 0.00029, "electrons": "31 σ, 28 π, 8 δ", "spin": 1, "S²": 0.76, "highest_filled_level_eV": -2.44, "dipole_D": 0.61, "next_configuration_eV": 0.07, "starts_tried": 9}, {"distance_Å": 2.6, "screening": 0.000169, "electrons": "31 σ, 28 π, 8 δ", "spin": 1, "S²": 0.76, "highest_filled_level_eV": -2.45, "dipole_D": 0.13, "next_configuration_eV": 0.22, "starts_tried": 9}, {"distance_Å": 2.8, "screening": 8.58e-05, "electrons": "31 σ, 28 π, 8 δ", "spin": 1, "S²": 0.76, "highest_filled_level_eV": -2.47, "dipole_D": -0.35, "next_configuration_eV": 0.37, "starts_tried": 8}, {"distance_Å": 3.0, "screening": 3.06e-05, "electrons": "31 σ, 28 π, 8 δ", "spin": 1, "S²": 0.76, "highest_filled_level_eV": -2.5, "dipole_D": -0.79, "next_configuration_eV": 0.51, "starts_tried": 8}, {"distance_Å": 3.25, "screening": -1.14e-05, "electrons": "31 σ, 28 π, 8 δ", "spin": 1, "S²": 0.76, "highest_filled_level_eV": -2.54, "dipole_D": -1.23, "next_configuration_eV": 0.68, "starts_tried": 8}, {"distance_Å": 3.5, "screening": -3.35e-05, "electrons": "31 σ, 28 π, 8 δ", "spin": 1, "S²": 0.76, "highest_filled_level_eV": -2.57, "dipole_D": -1.55, "next_configuration_eV": 0.82, "starts_tried": 8}]}, "convergence_with_the_basis": [{"distance_Å": 0.4, "r²SCAN_eV": {"double_zeta": 3038.4, "triple_zeta": 3010.8, "quadruple_zeta": 3006.6}, "triple_over_quadruple_in_%": 0.1}, {"distance_Å": 0.8, "r²SCAN_eV": {"double_zeta": 341.0, "triple_zeta": 334.4, "quadruple_zeta": 333.6}, "triple_over_quadruple_in_%": 0.2}, {"distance_Å": 1.4, "r²SCAN_eV": {"double_zeta": 31.48, "triple_zeta": 30.66, "quadruple_zeta": 30.54}, "triple_over_quadruple_in_%": 0.4}, {"distance_Å": 2.2, "r²SCAN_eV": {"double_zeta": 2.79, "triple_zeta": 2.73, "quadruple_zeta": 2.717}, "triple_over_quadruple_in_%": 0.5}], "against_VASP": {"about": "How close VASP's PAW files can come. These are other runs than those above: r²SCAN without spin and with Fermi smearing of 0.3 eV, for the pair and its atoms, so that both codes treat spin and occupations alike. The values are free energies. VASP had its PBE-made files, a cubic box of 11 Å and the stated cutoff. Its error is against PySCF with all electrons, and includes those of its frozen cores, its overlapping spheres, its cutoff and its box, and that of PySCF's basis. The box's reached 3.5% in tests with Cs, at 3 eV. VASP's error is given as a percentage only where the all-electron repulsion is over 3 eV. A null is a run that didn't converge or finish, as VASP's may not where its spheres overlap far.", "values": [{"distance_Å": 0.9, "all_electrons_eV": 209.6, "VASP_eV": {"K_pv and Cd at 400 eV": 251.5, "K_sv and Cd at 400 eV": 220.5, "K_sv_GW and Cd_sv_GW at 900 eV": 274.4}, "error_in_%": {"K_pv and Cd at 400 eV": 20.0, "K_sv and Cd at 400 eV": 5.2, "K_sv_GW and Cd_sv_GW at 900 eV": 30.9}}, {"distance_Å": 1.0, "all_electrons_eV": 137.2, "VASP_eV": {"K_pv and Cd at 400 eV": 173.6, "K_sv and Cd at 400 eV": 140.8, "K_sv_GW and Cd_sv_GW at 900 eV": 177.0}, "error_in_%": {"K_pv and Cd at 400 eV": 26.5, "K_sv and Cd at 400 eV": 2.7, "K_sv_GW and Cd_sv_GW at 900 eV": 29.1}}, {"distance_Å": 1.1, "all_electrons_eV": 92.43, "VASP_eV": {"K_pv and Cd at 400 eV": 119.8, "K_sv and Cd at 400 eV": 94.82, "K_sv_GW and Cd_sv_GW at 900 eV": 112.9}, "error_in_%": {"K_pv and Cd at 400 eV": 29.6, "K_sv and Cd at 400 eV": 2.6, "K_sv_GW and Cd_sv_GW at 900 eV": 22.1}}, {"distance_Å": 1.2, "all_electrons_eV": 63.33, "VASP_eV": {"K_pv and Cd at 400 eV": 83.01, "K_sv and Cd at 400 eV": 67.89, "K_sv_GW and Cd_sv_GW at 900 eV": 72.21}, "error_in_%": {"K_pv and Cd at 400 eV": 31.1, "K_sv and Cd at 400 eV": 7.2, "K_sv_GW and Cd_sv_GW at 900 eV": 14.0}}, {"distance_Å": 1.3, "all_electrons_eV": 43.78, "VASP_eV": {"K_pv and Cd at 400 eV": 57.66, "K_sv and Cd at 400 eV": 49.21, "K_sv_GW and Cd_sv_GW at 900 eV": 47.21}, "error_in_%": {"K_pv and Cd at 400 eV": 31.7, "K_sv and Cd at 400 eV": 12.4, "K_sv_GW and Cd_sv_GW at 900 eV": 7.8}}, {"distance_Å": 1.4, "all_electrons_eV": 30.49, "VASP_eV": {"K_pv and Cd at 400 eV": 40.01, "K_sv and Cd at 400 eV": 34.92, "K_sv_GW and Cd_sv_GW at 900 eV": 31.69}, "error_in_%": {"K_pv and Cd at 400 eV": 31.2, "K_sv and Cd at 400 eV": 14.5, "K_sv_GW and Cd_sv_GW at 900 eV": 3.9}}, {"distance_Å": 1.5, "all_electrons_eV": 21.43, "VASP_eV": {"K_pv and Cd at 400 eV": 27.75, "K_sv and Cd at 400 eV": 24.41, "K_sv_GW and Cd_sv_GW at 900 eV": 21.79}, "error_in_%": {"K_pv and Cd at 400 eV": 29.5, "K_sv and Cd at 400 eV": 13.9, "K_sv_GW and Cd_sv_GW at 900 eV": 1.7}}, {"distance_Å": 1.6, "all_electrons_eV": 15.25, "VASP_eV": {"K_pv and Cd at 400 eV": 19.33, "K_sv and Cd at 400 eV": 17.09, "K_sv_GW and Cd_sv_GW at 900 eV": 15.32}, "error_in_%": {"K_pv and Cd at 400 eV": 26.8, "K_sv and Cd at 400 eV": 12.1, "K_sv_GW and Cd_sv_GW at 900 eV": 0.5}}, {"distance_Å": 1.8, "all_electrons_eV": 8.008, "VASP_eV": {"K_pv and Cd at 400 eV": 9.703, "K_sv and Cd at 400 eV": 8.712, "K_sv_GW and Cd_sv_GW at 900 eV": 8.02}, "error_in_%": {"K_pv and Cd at 400 eV": 21.2, "K_sv and Cd at 400 eV": 8.8, "K_sv_GW and Cd_sv_GW at 900 eV": 0.1}}, {"distance_Å": 2.0, "all_electrons_eV": 4.363, "VASP_eV": {"K_pv and Cd at 400 eV": 5.127, "K_sv and Cd at 400 eV": 4.665, "K_sv_GW and Cd_sv_GW at 900 eV": 4.398}, "error_in_%": {"K_pv and Cd at 400 eV": 17.5, "K_sv and Cd at 400 eV": 6.9, "K_sv_GW and Cd_sv_GW at 900 eV": 0.8}}, {"distance_Å": 2.2, "all_electrons_eV": 2.392, "VASP_eV": {"K_pv and Cd at 400 eV": 2.765, "K_sv and Cd at 400 eV": 2.541, "K_sv_GW and Cd_sv_GW at 900 eV": 2.439}}]}, "run_times": ["a free atom's levels in PySCF, in r²SCAN and then Hartree–Fock, to choose its frozen core, 2 runs (1 atoms): 3 s each on 16 vCPUs (AMD EPYC).", "all-electron runs of a free atom in PySCF: a search of its configurations in r²SCAN, and then LDA, PBE0, ωB97M-V, Hartree–Fock, MP2 and CCSD(T), 2 runs (1 atoms): 12 to 22 s each on 16 vCPUs (AMD EPYC).", "all-electron runs of the pair at each distance in PySCF: a search of its configurations in r²SCAN, and then LDA, PBE0, ωB97M-V, Hartree–Fock, MP2 and CCSD(T) (2 atoms): 2,303 s on 32 vCPUs (Intel Xeon).", "a search of the pair's configurations, in all-electron Hartree–Fock in PySCF (2 atoms): 903 s on 16 vCPUs (AMD EPYC).", "all-electron r²SCAN single points without spin in PySCF, of the pair and its atoms (2 atoms): 87 s on 16 vCPUs (Intel Xeon)."]}